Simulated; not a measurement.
{"formula": "CrF4", "space_group": "P4_2/mnm", "property": "lattice thermal conductivity", "of": {"temperature_K": 300}, "method": {"name": "the phonons' Boltzmann equation with three-phonon, four-phonon and isotope scattering but none by spins, and wave-like tunnelling between branches, on forces from r²SCAN+U+rVV10", "program": "The DFT code, phono3py 4.13 and FourPhonon 1.3, with our own scripts for the force constants", "known_error": "In our tests near 300 K, some in PBEsol, crystals that were too anharmonic for this method or had imaginary modes came out at 0.3 to 4 times the measured value."}, "notes": ["An element's sites are numbered in the order in which the structure lists them.", "Wavevectors q are in the reciprocal axes of the conventional cell.", "The remaining notes are on the crystal's structure and ground state.", "A real form can lie above another if it is made at high pressure or temperature. DFT can also misrank two forms, as r²SCAN puts rutile above anatase, and hcp Co above bcc.", "In our tests on five chlorides and bromides, the gap in r²SCAN with a U was up to 1.5 eV too narrow. We have tested no fluoride, whose gap may be several eV too narrow.", "r²SCAN+U+rVV10 can choose the wrong magnetic order, or give one to a crystal that really has none."], "caution": "Some of these results are doubtful; see the notes after them.", "structure": {"cell": {"a": 7.936, "c": 3.78}, "sites": [["Cr", "4f", 0.1388, 0.1388, 0], ["F", "4g", 0.1029, 0.8971, 0], ["F", "4g", 0.3695, 0.6305, 0], ["F", "8i", 0.1122, 0.3511, 0]], "relaxed_in": "r²SCAN+U+rVV10 (U = 1 eV on Cr)", "starting_structure": "a calculated one from the Materials Project"}, "values": {"conductivity_W_per_m_K": null}, "ground_state": {"method": "r²SCAN+U+rVV10", "program": "dft", "energy_above_hull_meV_per_atom": 10, "magnetic_order": "antiferromagnetic"}, "notes_on_the_results": {"notes": ["The conductivity isn't settled, since at 300 K the calculated widths of its phonons are on average 9.6% of their frequencies, and we trust this perturbation theory only up to 8%. Without four-phonon scattering, whose calculated rates are unsure once they are so high, the mean width would be 4.9%. The fitted force constants give no imaginary phonon.", "The solution itself came to 2.11 W/(m K), as a mean over directions. That and the figures below may be far off, and count as no values. In our tests, crystals that were too anharmonic mostly came out at 0.4 to 0.9 times their measured conductivities, but CuI at 4 times. The force constants were fitted to the forces in 32 randomly displaced supercells, with Born charges found by perturbation theory with PBEsol+U, on the crystal as relaxed in that, with a U of 2.8 eV on Cr.", "By direction, the solution came to 0.82 W/(m K) in the plane of a and b, and 4.69 along c. The lowest isn't settled, since much of it is tunnelling between modes, which this method overestimates across weakly bound layers or chains.", "The forces are those of the antiferromagnetic state that was calculated, at 0 K. Its spins or orbitals then have less symmetry than the crystal, so the fit averages the force constants over their domains, and misses the harmonic forces by 1.5%. Heat that the spins carry is left out, and so is their scattering of phonons. That scattering would lower the lattice's part, above all where the spins are disordered. In our test at 300 K, MnF₂, MnO and MnTe, and NiO and Fe₂O₃ with a U, came out at 0.7 to 1.4 times their measured conductivities, but Cr₂O₃ at 3.4 times.", "The heat capacity is 2.72 MJ/(m³ K). In displacements as large as classical thermal motion's, the cubic forces are 18% of the harmonic ones. The strongest bonds set that figure, which says little of a loosely held atom. Over all the modes, most of which carry little heat, the phonons' widths are on average 9.6% of their frequencies, and would be 4.9% without four-phonon scattering. Four-phonon collisions make 24% of the scattering of those that carry the heat.", "Half of the heat is carried by phonons below 136 cm⁻¹, and nine tenths below 442, in a spectrum that reaches 841. Half is carried by free paths of over 2.4 nm, in modes that hold 4.4% of the heat capacity. Half is carried by phonons that are faster than 2.8 km/s, and half by those that live longer than 0.68 ps. These medians follow whichever modes still carry the heat, so more scattering can raise them.", "By frequency, in steps of 100 cm⁻¹ from zero, the shares of the heat are 37, 23, 8, 15, 8, 4 and 4%, with 1% above 700. By branch, counted from the lowest at each wavevector, the first 6 carry 11, 9, 4, 6, 1 and 1%, and the other 54 together 67%.", "These are the 8 modes with the largest shares of the heat on this mesh of 325 wavevectors, each with its number of equivalent wavevectors, its frequency, speed and lifetime, and their joint share: branch 4 at q = (0, 0, 1/13), ×2, 61 cm⁻¹, 8.7 km/s, 3.2 ps, 2.3%; branch 9 at q = (2/5, 1/5, 2/13), ×16, 123 cm⁻¹, 6.0 km/s, 0.97 ps, 2.0%; branch 2 at q = (1/5, 0, 0), ×4, 20 cm⁻¹, 2.4 km/s, 14 ps, 1.9%; branch 4 at q = (1/5, 0, 1/13), ×8, 65 cm⁻¹, 8.2 km/s, 0.62 ps, 1.8%; branch 3 at q = (1/5, 0, 0), ×4, 25 cm⁻¹, 2.8 km/s, 9.0 ps, 1.8%; branch 2 at q = (1/5, 0, 1/13), ×8, 28 cm⁻¹, 2.4 km/s, 6.6 ps, 1.5%; branch 1 at q = (1/5, 0, 1/13), ×8, 24 cm⁻¹, 2.2 km/s, 7.9 ps, 1.5%; branch 1 at q = (1/5, 0, 0), ×4, 19 cm⁻¹, 2.2 km/s, 12 ps, 1.4%. The modes nearest Γ also stand for the longer waves that the mesh misses, so their shares, and those of the lowest frequencies, depend on the mesh. The four-phonon rates are sampled at random, so the lifetime and share of a mode that is scattered mostly that way can be far off.", "It would be 41% higher without four-phonon scattering, the same with one isotope of each element, and 2% lower by relaxation times, which treat every collision as resisting the flow. Tunnelling between modes gives 19% of it, or 0.41 W/(m K), which is left out of the shares of the heat above. Our own correction for the longest sound waves, which phono3py's mesh samples poorly, gives 6% of the conductivity. In grains of 100 nm, whose walls scatter every phonon, it is 2.00 W/(m K), or 95% as much. Of the heat in those grains, tunnelling aside, half is carried below 144 cm⁻¹ and nine tenths below 499, and the lowest three branches carry 21%. Tunnelling isn't calculated again for the mean values without four-phonon scattering, with one isotope of each element and in grains, but is held at 0.41 W/(m K).", "By the fitted force constants, the lowest optical mode at Γ is 40 cm⁻¹, moving the atoms mostly perpendicular to c, with 50% of its kinetic energy on F (32% on F3 and 16% on F2) and 50% on Cr; and the lowest mode of the waves that double the cell, at R, is 31 cm⁻¹, with 100% of its kinetic energy on F (44% on F2 and 42% on F3). Under 40 cm⁻¹ the fit can be off by tens of cm⁻¹, and can hide a weak instability.", "At 300 K its phonons are strongly damped. Heat then also shifts their frequencies, which is left out, and can change the value by a third or more.", "In its harmonic spectrum, by frozen waves, a mode at Γ or on the zone's boundary is too soft, beside the calculation's noise, to be sure of its frequency or that it's real.", "The remaining notes are on the crystal's structure and ground state.", "The crystal lies 10 meV per atom above another structure of this formula, a measured one (COD 1535142) in space group C2/c."]}, "run_times": {"this_property": ["Drawing of randomly displaced supercells: 3 s on 4 vCPUs (Intel Xeon).", "r²SCAN+U+rVV10 single point, 36 runs (spin-polarised): from 48 s (120 atoms, 4 k-points) to 9.1 min (200 atoms, 2×2×2 k-mesh) on 16 vCPUs, summing to 1.7 h.", "PBEsol+U single point, 2 runs (40 atoms, 3×3×3 k-mesh, spin-polarised): 26 to 27 s each on 4 vCPUs (AMD EPYC).", "PBEsol+U search for the lowest filling of the orbitals (40 atoms, 8 k-points, spin-polarised, light settings): 4.8 min on 4 vCPUs (AMD EPYC).", "PBEsol+U relaxation, 3 runs (40 atoms, spin-polarised): from 16 s (3×3×3 k-mesh, 2 steps) to 46 s (3×3×3 k-mesh, 10 steps) on 16 vCPUs (AMD EPYC), summing to 1.7 min.", "PBEsol+U single point with band energies, 2 runs (40 atoms, 72 k-points, spin-polarised): 46 s (bands at 12 k-points) and 60 s (bands at 29 k-points) on 16 vCPUs (AMD EPYC).", "PBEsol+U DFPT permittivity and Born charges with their ground state (40 atoms, 36 k-points, 4×4×4 k-mesh for the field's response in a reduced basis, spin-polarised): 6.6 min on 32 vCPUs (AMD EPYC).", "phono3py and FourPhonon, phonon Boltzmann transport with three-phonon scattering and randomly sampled four-phonon processes, after a fit of force constants to given forces (20 atoms, 325 three-phonon q-points): 3.0 min on 16 vCPUs (AMD EPYC).", "Together these used 33 vCPU-hours."]}}